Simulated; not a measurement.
{"formula": "HfO2", "space_group": "P2_1/c", "property": "a dopant's or impurity's charge states, levels and formation energy", "of": {"defect": "N on O's site", "site": ["O", "4e", 0.4299, 0.1661, 0.6561]}, "series": ["Guests on O's site in HfO2 (P2_1/c)", "N on O's site in different crystals"], "results": {"r²SCAN": {"method": {"name": "r²SCAN supercell at one k-point, searched from several starting structures in PBEsol, with more supplied afterwards, corrected for its size, and set against HSE06's band edges, with the energies of the states that are stable or nearly so from a larger supercell of 144 atoms", "program": "VASP 6.6.1 for the supercells and the alignment of the band edges, and our DFT code for the host's permittivities, gap in HSE06 and competing phases, with our own scripts for the search, the relaxations and the size correction", "known_error": "As it's run here, 23 levels of single acceptors were 0.20 eV from measured ones on average, or 48% of their mean depth, and mostly too deep. It gave no value for 1 more, which may be the harder ones. The tests of the method as it's run here weren't blind: the calculation, and our rules for which values count, were refined after results on those cases had been seen, though nothing was fitted to them. With earlier builds and no larger supercell, a blind test missed our pass mark on 15 acceptors, whose depths were 0.20 eV from measured ones on average (75% of the mean depth), and mostly too large. Formation energies were checked only for 8 interstitial 3d metals in Si, and were 0.43 eV (16%) from measured ones on average, and mostly too low.", "formation_energies": "They are VASP's, all raised by 0.02 eV, which is our DFT code's difference from it on single points at a charge of −1, each with its own elements. That is because VASP's PAW files here are lighter. At a charge of +5 the shifted energy still lies about 0.37 eV above our DFT code's."}, "values": {"host_band_gap_in_HSE06_eV": 5.68, "stable_charges": null, "transition_levels": [{"charges": "+5/+4", "above_valence_band_eV": 0.48, "below_conduction_band_eV": 5.2}, {"charges": "+4/+2", "above_valence_band_eV": 1.09, "below_conduction_band_eV": 4.59}, {"charges": "+2/+1", "above_valence_band_eV": null, "below_conduction_band_eV": null}, {"charges": "+1/0", "above_valence_band_eV": null, "below_conduction_band_eV": null}, {"charges": "0/-1", "above_valence_band_eV": 2.12, "below_conduction_band_eV": 3.56}], "formation_energy_with_fermi_level_at_valence_band_top_eV": {"+6": -3.29, "+5": -3.45, "+4": -2.97, "+3": -1.75, "+2": -0.79, "+1": null, "0": 2.43, "-1": 4.55}, "formation_energy_with_fermi_level_in_mid_gap_eV": 1.71, "growth_for_these_energies": {"favours_the_defect": "most", "chemical_potentials_from_elements_at_0_K_eV": {"N": -1.03, "O": -4.13}, "in_equilibrium_with": ["N₂ gas at 1000 K and 1 bar", "solid Hf₃O₃N₂ from our own calculations"]}, "unpaired_electrons": {"+5": 0, "+4": 1, "+2": 1, "+1": 0, "0": 1, "-1": 0}}, "bader_charges": {"method": "Bader's partition of r²SCAN's density in our DFT code, on VASP's structures and spins, in units of e. They are usually much smaller than formal charges.", "by_the_cell's_charge": {"+5": {"guest": 0.5, "atom_that_it_replaces": -1.34, "nearest_neighbours": [{"element": "O", "count": 2, "mean_charge": -0.7, "in_the_perfect_crystal": -1.34}]}, "+4": {"guest": 0.16, "atom_that_it_replaces": -1.34, "nearest_neighbours": [{"element": "O", "count": 2, "mean_charge": -0.84, "in_the_perfect_crystal": -1.34}]}, "+2": {"guest": -0.52, "atom_that_it_replaces": -1.34, "nearest_neighbours": [{"element": "O", "count": 1, "mean_charge": -0.88, "in_the_perfect_crystal": -1.34}]}, "0": {"guest": -1.27, "atom_that_it_replaces": -1.34, "nearest_neighbours": [{"element": "Hf", "count": 3, "mean_charge": 2.68, "in_the_perfect_crystal": 2.73}]}, "−1": {"guest": -1.67, "atom_that_it_replaces": -1.34, "nearest_neighbours": [{"element": "Hf", "count": 3, "mean_charge": 2.64, "in_the_perfect_crystal": 2.73}]}}}, "second_code": {"method": "Our DFT code repeated the stable states in r²SCAN as single points on VASP's structures and spins, with its own PAW files and its own energies of the elements. It then searched each for a lower electronic state, with the spin free and the atoms held. The structures, the band edges, any change in a larger supercell and any hydrogen-like estimate are taken from the first calculation, so those aren't checked.", "levels_above_valence_band": {"(+5/+4)": {"VASP_eV": 0.48, "dft_eV": 0.62, "difference_as_percent_of_the_gap": 2.5}, "(+4/+2)": {"VASP_eV": 1.09, "dft_eV": 1.16, "difference_as_percent_of_the_gap": 1.2}, "(0/−1)": {"VASP_eV": 2.12, "dft_eV": 2.13, "difference_as_percent_of_the_gap": 0.1}}, "formation_energy_from_the_elements_in_mid_gap": {"VASP_eV": 4.79, "dft_eV": 4.81, "difference_as_percent": 0.5}, "search_by_charge": {"+5": "It found no state more than 0.05 eV lower.", "+4": "It found no state more than 0.05 eV lower.", "+2": "It found no state more than 0.05 eV lower.", "0": "It found no state more than 0.05 eV lower.", "−1": "It found no state more than 0.05 eV lower."}}, "g0w0": {"method": "Our DFT code ran G₀W₀ from r²SCAN, without spin–orbit coupling, on the host's own cell, with a k-mesh of 3×3×3, and on the defect's closed shells, with the supercell's 72 sites and one k-point. A closed shell's quasiparticle gives the level with the atoms held, and our own code corrects that for the cell's size, taking its charge as a point. VASP's energy of the relaxation that follows is added where an electron leaves, and subtracted where one arrives. A level that takes several electrons at once is the mean of its steps. These levels weren't converged in the cell's size or checked against measurements, and a d or f level can depend strongly on the functional from which G₀W₀ starts.", "host's_gap_eV": 6.11, "levels": {"(+5/+4)": {"r²SCAN's_level_as_percent_of_HSE06's_gap": 8, "G₀W₀'s_level_above_its_valence_band_eV": 0.49, "as_percent_of_its_gap": 8, "steps": [{"from_charge": 5, "to_charge": 4, "G₀W₀'s_level_with_the_atoms_held_eV": 1.86, "r²SCAN's_relaxation_energy_eV": 1.31, "change_in_a_larger_supercell_eV": -0.06}]}, "(0/−1)": {"r²SCAN's_level_as_percent_of_HSE06's_gap": 37, "G₀W₀'s_level_above_its_valence_band_eV": 2.22, "as_percent_of_its_gap": 36, "steps": [{"from_charge": -1, "to_charge": 0, "G₀W₀'s_level_with_the_atoms_held_eV": 1.21, "r²SCAN's_relaxation_energy_eV": 1.01}]}}}}, "HSE06": {"method": {"name": "HSE06 supercell at one k-point, with the atoms relaxed from where r²SCAN left them after a search in PBEsol, and from the structures that were supplied afterwards, and corrected for its size, with r²SCAN's changes of energy in a larger supercell of 144 atoms", "program": "Our DFT code, after the semilocal runs in VASP 6.6.1, with our own scripts for the search, the relaxations and the size correction", "known_error": "As it's run here, 22 levels of single acceptors were 0.12 eV from measured ones on average, or 29% of their mean depth. It gave no value for 2 more, which may be the harder ones. The tests of the method as it's run here weren't blind: the calculation, and our rules for which values count, were refined after results on those cases had been seen, though nothing was fitted to them."}, "values": {"host_band_gap_eV": 5.72, "stable_charges": null, "transition_levels": [{"charges": "+6/+5", "above_valence_band_eV": 0.18, "below_conduction_band_eV": 5.55}, {"charges": "+5/+4", "above_valence_band_eV": 0.6, "below_conduction_band_eV": 5.12}, {"charges": "+4/+2", "above_valence_band_eV": 1.33, "below_conduction_band_eV": 4.39}, {"charges": "+2/0", "above_valence_band_eV": null, "below_conduction_band_eV": null}, {"charges": "0/-1", "above_valence_band_eV": 2.16, "below_conduction_band_eV": 3.56}]}}, "DD-RSH-CAM": {"method": {"name": "DD-RSH-CAM supercell at one k-point, with the atoms relaxed from where r²SCAN left them after a search in PBEsol, and also from where the other hybrid did, and from the structures that were supplied afterwards, and corrected for its size, with r²SCAN's changes of energy in a larger supercell of 144 atoms", "program": "Our DFT code, after the semilocal runs in VASP 6.6.1, with our own scripts for the search, the relaxations and the size correction", "known_error": "As it's run here, 20 levels of single acceptors were 0.53 eV from measured ones on average, or 122% of their mean depth, and mostly too deep. We count that as a miss. It gave no value for 4 more, which may be the harder ones. The tests of the method as it's run here weren't blind: the calculation, and our rules for which values count, were refined after results on those cases had been seen, though nothing was fitted to them."}, "values": {"host_band_gap_eV": 6.84, "stable_charges": null, "transition_levels": [{"charges": "+6/+5", "above_valence_band_eV": 1.0, "below_conduction_band_eV": 5.84}, {"charges": "+5/+4", "above_valence_band_eV": 1.23, "below_conduction_band_eV": 5.62}, {"charges": "+4/+2", "above_valence_band_eV": 2.09, "below_conduction_band_eV": 4.75}, {"charges": "+2/0", "above_valence_band_eV": null, "below_conduction_band_eV": null}, {"charges": "0/-1", "above_valence_band_eV": 2.98, "below_conduction_band_eV": 3.86}], "capture_of_a_carrier": {"charge_before": 0, "captures": "electron", "zero_phonon_line_eV": 3.86, "relaxation_energy_eV": 1.24, "mean_phonon_energy_meV": 51, "huang_rhys_factor": 24.2, "classical_barrier_to_nonradiative_capture_eV": 1.37, "emission_peak_if_radiative_eV": 2.62, "emission_width_at_300_K_eV": 0.68}}}}, "formation_energy_from_the_elements_in_mid_gap": {"about": "The guest comes from its element at 0 K, and any atom that it replaces returns to its own, so no compound limits their chemical potentials. The Fermi level is in the middle of HSE06's gap, and each method has its own lowest charge there. The elements have r²SCAN's structures and magnetic orders in each method, but for weak moments and moves worth under 0.05 eV, and any change that r²SCAN found in a larger supercell is added in each. Unless it's noted otherwise, the r²SCAN and rev-vdW-DF2 values are VASP's, shifted by our DFT code's difference from it on single points in r²SCAN. The HSE06 value comes from the same code and supercells as its levels, with no dispersion forces. The rev-vdW-DF2 value comes from single points in VASP on r²SCAN's structures and spins, at each charge within 0.5 eV of the lowest in r²SCAN. HSE06's and rev-vdW-DF2's formation energies haven't been checked against measurements.", "r²SCAN": {"program": "VASP, shifted towards our DFT code", "charge": -1, "energy_eV": 4.81}, "HSE06": {"no_value": "It isn't settled in this method."}, "rev-vdW-DF2": {"program": "VASP, shifted towards our DFT code", "charge": -1, "energy_eV": 4.7}, "agreement": {"on_the_sign": "they agree", "spread_eV": 0.11, "spread_as_percent_of_the_mean_size": 2}}, "explaining_quantities": {"about": "These are for the first supercell, and the charges that came out stable, except those whose energy is only an estimate. Each functional relaxes from the last one's structure, and stops once it's predicted to gain under 8 meV more (16 in r²SCAN, after its first step), so distances may be a few hundredths of an Å off its own minimum, or still the last one's. One k-point can split bonds that should be equal, by as much as 6% for a soft centre in a narrow gap, and so a splitting of that size doesn't show a real distortion. A guest's move off its site may be false too. Orbitals are Kohn–Sham ones at the supercell's one k-point, which misses the band edges, and count from that functional's own valence-band top with no correction for the cell's charge, so they aren't transition levels. The nearest atoms needn't all be bonded.", "host_band_edges_on_r²SCAN's_structure_with_the_mean_potentials_aligned": {"r²SCAN": {"valence_band_top_eV": 0.0, "conduction_band_bottom_eV": 4.55}, "HSE06": {"valence_band_top_eV": -0.7, "conduction_band_bottom_eV": 4.98}}, "host_static_permittivity_in_r²SCAN_principal_values": [14.6, 18.2, 20.1], "r²SCAN": {"moments_and_shares": "within VASP's atomic spheres", "nearest_atoms_of_the_replaced_atom_Å": {"Hf": [2.04, 2.05, 2.13], "O": [2.53]}, "by_charge": {"+5": {"is_settled": false, "nearest_atoms_Å": {"O": [1.26, 1.27, 2.43, 2.43]}, "guest_off_its_site_Å": 2.18, "largest_move_of_a_host_atom_Å": 0.64, "the_cell's_moment_μB": 0, "highest_filled_orbital": {"eV": -0.19, "percent_on_the_guest": 0}, "lowest_empty_orbital": {"eV": 1.16, "percent_on_the_guest": 46}}, "+4": {"is_settled": false, "no_atom_moved_in_this_functional": true, "nearest_atoms_Å": {"O": [1.37, 1.38, 2.5], "Hf": [2.41]}, "guest_off_its_site_Å": 2.16, "largest_move_of_a_host_atom_Å": 0.53, "the_cell's_moment_μB": 1, "moment_on_the_guest_μB": 0.51, "highest_filled_orbital": {"eV": 0.35, "percent_on_the_guest": 41}, "lowest_empty_orbital": {"eV": 2.61, "percent_on_the_guest": 51}}, "+2": {"is_settled": false, "nearest_atoms_Å": {"O": [1.4, 2.6], "Hf": [2.15, 2.24]}, "guest_off_its_site_Å": 0.91, "largest_move_of_a_host_atom_Å": 0.63, "the_cell's_moment_μB": 1, "moment_on_the_guest_μB": 0.55, "highest_filled_orbital": {"eV": 0.36, "percent_on_the_guest": 32}, "lowest_empty_orbital": {"eV": 2.38, "percent_on_the_guest": 55}}, "0": {"is_settled": false, "no_atom_moved_in_this_functional": true, "nearest_atoms_Å": {"Hf": [2.09, 2.09, 2.17], "O": [2.6]}, "guest_off_its_site_Å": 0.04, "largest_move_of_a_host_atom_Å": 0.06, "the_cell's_moment_μB": 1, "moment_on_the_guest_μB": 0.52, "highest_filled_orbital": {"eV": 0.32, "percent_on_the_guest": 42}, "lowest_empty_orbital": {"eV": 1.92, "percent_on_the_guest": 51}}, "-1": {"is_settled": false, "no_atom_moved_in_this_functional": true, "nearest_atoms_Å": {"Hf": [1.99, 2.01, 2.07], "O": [2.6]}, "guest_off_its_site_Å": 0.02, "largest_move_of_a_host_atom_Å": 0.08, "the_cell's_moment_μB": 0, "highest_filled_orbital": {"eV": 0.84, "percent_on_the_guest": 48}, "lowest_empty_orbital": {"eV": 4.85, "percent_on_the_guest": 0}}}}, "HSE06": {"moments_and_shares": "Hirshfeld's and Voronoi's, in our DFT code", "nearest_atoms_of_the_replaced_atom_Å": {"Hf": [2.04, 2.05, 2.13], "O": [2.53]}, "by_charge": {"+6": {"is_settled": false, "nearest_atoms_Å": {"O": [1.29, 1.32, 1.32, 2.52]}, "guest_off_its_site_Å": 2.38, "largest_move_of_a_host_atom_Å": 1.33, "the_cell's_moment_μB": 1, "moment_on_the_guest_μB": 0.44, "highest_filled_orbital": {"eV": 0.02, "percent_on_the_guest": 28}, "lowest_empty_orbital": {"eV": 3.19, "percent_on_the_guest": 43}}, "+5": {"is_settled": false, "nearest_atoms_Å": {"O": [1.24, 1.25, 2.44, 2.44]}, "guest_off_its_site_Å": 2.19, "largest_move_of_a_host_atom_Å": 0.65, "the_cell's_moment_μB": 0, "highest_filled_orbital": {"eV": -0.16, "percent_on_the_guest": 0}, "lowest_empty_orbital": {"eV": 2.66, "percent_on_the_guest": 47}}, "+4": {"is_settled": false, "nearest_atoms_Å": {"O": [1.35, 1.35, 2.5], "Hf": [2.41]}, "guest_off_its_site_Å": 2.14, "largest_move_of_a_host_atom_Å": 0.55, "the_cell's_moment_μB": 1, "moment_on_the_guest_μB": 0.58, "highest_filled_orbital": {"eV": 0.48, "percent_on_the_guest": 43}, "lowest_empty_orbital": {"eV": 3.99, "percent_on_the_guest": 50}}, "+2": {"is_settled": false, "nearest_atoms_Å": {"O": [1.39, 2.6], "Hf": [2.14, 2.23]}, "guest_off_its_site_Å": 0.91, "largest_move_of_a_host_atom_Å": 0.63, "the_cell's_moment_μB": 1, "moment_on_the_guest_μB": 0.68, "highest_filled_orbital": {"eV": 0.37, "percent_on_the_guest": 38}, "lowest_empty_orbital": {"eV": 3.51, "percent_on_the_guest": 60}}, "0": {"is_settled": false, "nearest_atoms_Å": {"Hf": [2.11, 2.11, 2.18], "O": [2.58, 2.6]}, "guest_off_its_site_Å": 0.04, "largest_move_of_a_host_atom_Å": 0.08, "the_cell's_moment_μB": 1, "moment_on_the_guest_μB": 0.72, "highest_filled_orbital": {"eV": 0.59, "percent_on_the_guest": 56}, "lowest_empty_orbital": {"eV": 3.34, "percent_on_the_guest": 62}}, "-1": {"is_settled": false, "no_atom_moved_in_this_functional": true, "nearest_atoms_Å": {"Hf": [1.99, 2.01, 2.07], "O": [2.6]}, "guest_off_its_site_Å": 0.02, "largest_move_of_a_host_atom_Å": 0.08, "the_cell's_moment_μB": 0, "highest_filled_orbital": {"eV": 1.06, "percent_on_the_guest": 60}, "lowest_empty_orbital": {"eV": 6.03, "percent_on_the_guest": 0}}}}, "DD-RSH-CAM": {"moments_and_shares": "Hirshfeld's and Voronoi's, in our DFT code", "nearest_atoms_of_the_replaced_atom_Å": {"Hf": [2.04, 2.05, 2.13], "O": [2.52, 2.56]}, "by_charge": {"+6": {"is_settled": false, "nearest_atoms_Å": {"O": [1.28, 1.3, 1.32, 2.52], "Hf": [2.6]}, "guest_off_its_site_Å": 2.39, "largest_move_of_a_host_atom_Å": 1.32, "the_cell's_moment_μB": 1, "moment_on_the_guest_μB": 0.47, "highest_filled_orbital": {"eV": -0.08, "percent_on_the_guest": 27}, "lowest_empty_orbital": {"eV": 4.67, "percent_on_the_guest": 43}}, "+5": {"is_settled": false, "nearest_atoms_Å": {"O": [1.23, 1.24, 2.45, 2.45], "Hf": [2.47]}, "guest_off_its_site_Å": 2.18, "largest_move_of_a_host_atom_Å": 0.66, "the_cell's_moment_μB": 0, "highest_filled_orbital": {"eV": -0.17, "percent_on_the_guest": 0}, "lowest_empty_orbital": {"eV": 3.97, "percent_on_the_guest": 48}}, "+4": {"is_settled": false, "nearest_atoms_Å": {"O": [1.33, 1.34, 2.51, 2.51], "Hf": [2.41]}, "guest_off_its_site_Å": 2.14, "largest_move_of_a_host_atom_Å": 0.55, "the_cell's_moment_μB": 1, "moment_on_the_guest_μB": 0.6, "highest_filled_orbital": {"eV": 0.45, "percent_on_the_guest": 42}, "lowest_empty_orbital": {"eV": 5.44, "percent_on_the_guest": 46}}, "+2": {"is_settled": false, "nearest_atoms_Å": {"O": [1.39, 2.6, 2.61], "Hf": [2.14, 2.24]}, "guest_off_its_site_Å": 0.92, "largest_move_of_a_host_atom_Å": 0.62, "the_cell's_moment_μB": 1, "moment_on_the_guest_μB": 0.71, "highest_filled_orbital": {"eV": 0.52, "percent_on_the_guest": 42}, "lowest_empty_orbital": {"eV": 4.95, "percent_on_the_guest": 59}}, "0": {"is_settled": false, "nearest_atoms_Å": {"Hf": [2.11, 2.11, 2.18], "O": [2.58, 2.6]}, "guest_off_its_site_Å": 0.05, "largest_move_of_a_host_atom_Å": 0.08, "the_cell's_moment_μB": 1, "moment_on_the_guest_μB": 0.74, "highest_filled_orbital": {"eV": 0.67, "percent_on_the_guest": 57}, "lowest_empty_orbital": {"eV": 4.52, "percent_on_the_guest": 60}}, "-1": {"is_settled": false, "nearest_atoms_Å": {"Hf": [1.99, 2.01, 2.06], "O": [2.59, 2.61]}, "guest_off_its_site_Å": 0.02, "largest_move_of_a_host_atom_Å": 0.09, "the_cell's_moment_μB": 0, "highest_filled_orbital": {"eV": 1.23, "percent_on_the_guest": 62}, "lowest_empty_orbital": {"eV": 7.14, "percent_on_the_guest": 0}}}}}, "structure": {"host": {"relaxed_in": "r²SCAN", "relaxed_by": "our DFT code", "cell": {"a": 5.113, "b": 5.182, "c": 5.295, "beta": 99.47}, "sites": [["Hf", "4e", 0.2237, 0.0419, 0.2917], ["O", "4e", 0.052, 0.7423, 0.5215], ["O", "4e", 0.4299, 0.1661, 0.6561]], "starting_structure": "a measured one from the Crystallography Open Database"}, "defect_in_r²SCAN": {"supercell_vectors_Å": [[5.978, -5.182, -5.23], [5.978, 5.182, -5.23], [3.385, 0.0, 10.441]], "the_16_nearest_atoms_from_the_guest_by_charge_Å": {"+5, not settled": [["O", 0.28, -0.92, -0.82], ["O", 0.62, 1.07, -0.3], ["O", 0.34, 0.89, 2.23], ["O", -2.06, 1.21, 0.47], ["Hf", -1.43, -0.14, 1.96], ["O", -2.19, -1.45, 0.38], ["Hf", 2.39, 0.07, -1.31], ["O", -1.48, 1.2, -2.11], ["Hf", -1.02, -2.77, -0.8], ["O", 2.71, -1.4, 0.19], ["Hf", -1.06, 2.78, -0.78], ["O", 1.25, 0.76, -2.87], ["Hf", 1.66, 2.34, 1.54], ["O", -1.81, -1.45, -2.34], ["O", 3.06, 1.18, 0.39], ["Hf", -3.1, 0.11, -1.15]], "+4, not settled": [["O", 0.28, -0.84, -1.05], ["O", 0.58, 1.21, -0.29], ["Hf", -1.42, -0.09, 1.94], ["O", -2.09, 1.28, 0.51], ["O", 0.3, 0.98, 2.29], ["Hf", 2.29, 0.12, -1.23], ["O", -2.21, -1.39, 0.36], ["O", -1.53, 1.25, -2.09], ["Hf", -1.01, -2.66, -0.81], ["O", 2.71, -1.36, 0.22], ["Hf", -1.03, 2.8, -0.73], ["Hf", 1.62, 2.35, 1.53], ["O", 1.25, 0.84, -2.9], ["Hf", -3.12, 0.16, -1.12], ["O", 3.07, 1.21, 0.42], ["O", -1.9, -1.42, -2.35]], "+2, not settled": [["O", -0.16, 0.45, 1.31], ["Hf", -1.33, 1.67, -0.22], ["Hf", 1.83, -1.16, -0.54], ["O", 0.5, 2.55, 0.08], ["O", 2.46, 0.37, 0.78], ["O", 0.58, -2.65, 0.08], ["O", -2.16, 0.47, -1.82], ["O", -2.72, 0.41, 0.83], ["O", 0.92, -1.66, -2.4], ["Hf", -1.7, -0.77, 2.44], ["Hf", 1.39, 1.95, 1.96], ["Hf", -0.82, -0.74, -2.92], ["O", -1.79, -2.17, -1.6], ["O", 0.05, -1.84, 2.71], ["O", -2.28, -2.17, 1.0], ["O", 2.79, 0.43, -1.81]], "0, not settled": [["Hf", -1.24, 1.52, 0.7], ["Hf", 1.74, -1.12, 0.25], ["Hf", -0.76, -0.67, -1.92], ["O", -2.38, 0.45, -0.95], ["O", 0.97, -1.77, -1.65], ["O", 0.41, 0.84, -2.61], ["O", 0.51, 2.56, 0.96], ["O", 0.51, -2.59, 0.97], ["O", -0.49, 0.87, 2.62], ["O", 2.36, 0.36, 1.68], ["O", -1.84, -2.21, -0.71], ["O", 2.77, 0.45, -0.95], ["O", -2.78, 0.37, 1.67], ["O", -1.86, 2.97, -0.71], ["Hf", -3.43, -1.1, 0.26], ["O", -2.28, -2.14, 1.9]], "-1, not settled": [["Hf", -1.14, 1.47, 0.69], ["Hf", 1.69, -1.06, 0.25], ["Hf", -0.69, -0.62, -1.85], ["O", -2.38, 0.47, -0.96], ["O", 1.01, -1.75, -1.65], ["O", 0.47, 0.86, -2.67], ["O", -0.44, 0.91, 2.66], ["O", 0.56, 2.62, 1.01], ["O", 0.58, -2.63, 0.98], ["O", 2.4, 0.4, 1.68], ["O", -1.83, -2.23, -0.71], ["O", 2.84, 0.48, -0.95], ["O", -2.74, 0.39, 1.69], ["Hf", -3.36, -1.07, 0.26], ["O", -1.8, 2.98, -0.72], ["O", -2.23, -2.12, 1.91]]}}}, "notes": {"on all the methods": ["Charges from +6 to −1 were calculated, in a supercell of 72 atoms whose images lie 9.5 Å apart. There, at one mean-value k-point, away from Γ, VASP relaxed 263 defect structures with PBEsol, and then, with r²SCAN, the best at each charge that the defect held. A relaxation stops, often at its first step in the second functional, once it is predicted to gain under 4 meV more in the first or 8 meV in the second (16 after its first step), and that gain is counted. One that runs out of steps may have up to 50 meV left. The size correction (after Kumagai and Oba) uses a static permittivity of 15 to 20 by axis. Of the structures in PBEsol, 128 began from random distortions on the reported site, at charges of +5, +4, +3, +2, +1, 0 and −1, and 48 of these came to no usable end. An earlier best structure at each such charge was also relaxed further in PBEsol, towards a tolerance of 0.2 meV. Where PBEsol left other forms near the best there, the lowest few were relaxed in r²SCAN too. Last, eleven in PBEsol began from the best structure of a nearby charge. That stage, with its finds carried to nearby charges, lowered the first supercell's own state by 0.22 eV at +2. After all that, four more structures on the reported site were supplied, since other runs of ours suggested a lower state or a further stable charge. At +6, +5 and +2 there were three from a separate search of ours for the same defect, in r²SCAN and HSE06, whose moves of the atoms were copied from a wider supercell. At +4 there was one that we had relaxed from the structure that was supplied at the next charge. Each was relaxed in r²SCAN in the first supercell and, if it was sound there, in the larger one, which decides. That lowered r²SCAN's own state by 0.49 eV at +5 and 0.18 eV at +4. At +6 it gave the only state that the defect holds by itself in r²SCAN. At +2 it gave no clearly lower state that is counted in r²SCAN. This study's search in PBEsol hadn't reached +6. Any other site is compared with this one as it was before those finds. Each of two sites of O had its own search through the charges. The numbers here are for the site O2, on which the defect costs least in r²SCAN, to within 0.05 eV, at a charge of 0.", "The levels on the other site are only for information, and are from r²SCAN's energies in the first supercell, counted from HSE06's valence-band top. On O1 it costs 0.52 eV less in mid-gap, and has (+5/+4) at 0.28 eV; (+4/+3) at 1.05 eV; (+3/+1) at 1.27 eV; (+1/0) at 1.32 eV; (0/−1) at 1.50 eV.", "At a charge of +4 and +5 it has moved so far that it is really an interstitial beside a vacancy.", "Only the nearest neighbours are listed, so longer bonds may be left out.", "An element's sites are numbered in the order in which the structure lists them.", "Every value leaves out spin–orbit coupling, which in r²SCAN hardly changes the host's gap.", "The host was relaxed with its symmetry kept. On a coarser k-mesh that both codes took, VASP's gap with the supercell's PAW files differs from our DFT code's in HSE06 by −0.087 eV (−1.5%), and in DD-RSH-CAM by −0.165 eV (−2.4%). The conduction-band bottom is set by our DFT code's gap, so depths below it from VASP's cells would change by as much against VASP's own.", "DD-RSH-CAM's share of exact exchange comes from the electronic permittivity in r²SCAN, and wasn't made self-consistent. Fitted to the screening in the random-phase approximation on r²SCAN's bands, its inverse range is 1.51 Å⁻¹.", "The search can still miss a lower structure. In 91 settled defects of a random sample, twelve further random starting structures at each charge that they held lowered the least energy at some Fermi level by over 0.1 eV in 11, in r²SCAN's first supercell. The median of those falls was 0.4 eV (17% of the gap), and the largest 1.9 eV. Counting unstable charges too, 27 of 424 states fell by over 0.1 eV. This record's search had one more round than was tested there, and how often that still misses a structure wasn't measured.", "At a charge of +2, the search's last stage replaced its earlier state, for a gain of under 0.5 eV. That earlier state could still be the lower in a larger supercell or a hybrid.", "To scale any error here, 0.1 eV is 1.8% of this crystal's gap in HSE06. The tests and other runs of ours that the methods' notes cite mostly used earlier builds of the programs."], "on r²SCAN": ["Aligned by the mean electrostatic potential, HSE06's valence-band top lies 0.70 eV below r²SCAN's, and its conduction-band bottom 0.43 eV above r²SCAN's, whose gap is 4.55 eV with the supercell's settings. Unless it is said below, a deep level stays put while those edges move, so its depth changes by that edge's shift.", "With r²SCAN, VASP also relaxed the states that are stable or nearly so in a larger supercell, of 144 atoms whose images lie 12.4 Å apart, and corrected them likewise. That changed their energies by +0.39 eV at +6, +0.12 eV at +5, +0.06 eV at +4, +0.04 eV at +3, +0.05 eV at +2, +0.05 eV at +1, +0.01 eV at 0 and +0.01 eV at −1. The results include those changes, while the structures and the relaxation that follows a capture are the first cell's. Any other charge takes the change of the nearest one that was repeated. Counting from the valence-band top, the first cell alone gave (+6/+5) at 0.10 eV; (+5/+4) at 0.54 eV; (+4/+2) at 1.10 eV; (+2/0) at 1.63 eV; (0/−1) at 2.12 eV. Not all of that is settled.", "The level (+4/+2) takes more than one electron at once (negative U), and there the charge +3 lies 0.13 eV higher.", "At a charge of −1, it has 3 Hf at 1.99 to 2.07 Å, where O had 3 Hf at 2.04 to 2.14 Å. At a charge of 0, with one unpaired electron and 70% of the atoms' spin on one N, it has 3 Hf at 2.09 to 2.17 Å, where O had 3 Hf at 2.04 to 2.14 Å. At a charge of +2, with one unpaired electron and 69% of the atoms' spin on one N, it has 1 O at 1.40 Å and 2 Hf at 2.15 to 2.24 Å, where O had 3 Hf at 2.04 to 2.14 Å (of which 1 Hf is now 3.12 Å away), and lies 0.9 Å off the site. At a charge of +4, with one unpaired electron and 63% of the atoms' spin on one N, it has 2 O at 1.38 Å, where O had 3 Hf at 2.04 to 2.14 Å (of which 3 Hf are now 2.41 to 3.77 Å away), and lies 2.2 Å off the site. At a charge of +5, it has 2 O at 1.27 Å, where O had 3 Hf at 2.04 to 2.14 Å (of which 3 Hf are now 2.43 to 3.82 Å away), and lies 2.2 Å off the site.", "At a charge of +1 it or the atoms near it can rearrange, but the best such structure that was found misses being stable by 0.15 eV where it comes nearest: it has 1 O at 1.51 Å and 3 Hf at 2.14 to 2.19 Å, where O had 3 Hf at 2.04 to 2.14 Å, and lies 0.5 Å off the site, and one O atom has moved 0.9 Å towards the defect's site.", "Of that relaxation, 0.35 eV is the correction for the cell's size, mostly for the ions' polarisation beyond it. The motion and its forces are only those within the cell. By the forces that set off that motion, the phonons' mean energy is 51 meV, and so the Huang–Rhys factor is 20. That makes the band 0.54 eV wide at half its height in the cold, and 0.62 eV at 300 K. The two states' parabolas cross 1.6 eV up, which is the classical barrier to capture without light. Any error in HSE06's gap passes into these energies. Stiff modes rule the phonons' mean energy, so the Huang–Rhys factor is a lower bound. In our tests of an earlier version of this method in GaN, emission peaks were 0.15 to 0.9 eV too low, or 4 to 26% of its gap.", "At a charge of +5 the correction for the cell's size is 2.8 eV. It takes the charge as a point, and hasn't been tested here at so high a charge, so what rests on that state is less sure than usual.", "The closed shell at a charge of +1 came out unstable beside a stable open one, from whose structure it may not have been started. So a lower form or spin of it may have been missed, and its energy and levels aren't settled.", "These numbers aren't settled, and are only for information. The charges that came out stable are +5, +4, +2, 0 and −1. With the Fermi level at the valence-band top, the formation energy came out at 0.98 eV at a charge of +1. Counted from the valence-band top, the runs put the level (+2/0) at 1.61 eV.", "N₂ and O₂ are taken as no richer than at 1000 K and 1 bar, and all else is at 0 K. With the Fermi level less than 0.74 eV above the valence-band top, or less than 1.13 eV below the conduction-band bottom, its energy is below zero, so it would form until it had pushed the Fermi level back.", "At a charge of +6, where it isn't stable, the last carriers may be the band's own, which only so small a cell holds near the defect. The size correction reaches 3.7 eV in the first supercell, so the energy at a charge of +6, +5 and +4 is less sure. The level (+5/+4) lies inside r²SCAN's own valence band, and would leave the gap if it moved with that edge to HSE06's. By this method, the last hole at a charge of +5 is bound hardly more deeply, if at all, than one that traps itself in the perfect crystal, which gains 0.40 eV with its self-interaction avoided. So it may belong or pass to the host, and that charge may not be stable. HSE06 often makes so wide a gap too narrow, by a few tenths of an eV or, in the widest, by over 2 eV, so levels may lie further from one edge or both than is given, and one just inside the true gap may be missed. The edges' error also passes into the formation energies of charged states, and of those with a shallow or localised carrier.", "The chemical potentials rest on energies at 0 K in r²SCAN, by our DFT code, of the elements, the host and any competing phases, each relaxed within its symmetry and searched for lower magnetic states in small cells. Those phases were picked from lists of known and predicted crystals by earlier calculations and learned potentials' estimates, so one may have been missed. Unmeasured cells that seem to be only the host with a little of the guest weren't counted.", "The potentials depend on a compound of which our lists have no measured structure. If it isn't really so stable, the defect would usually cost less."], "on HSE06": ["Our DFT code then relaxed the perfect cell and twelve of the defect's structures in HSE06, on the same lattice. The perfect cell's atoms hardly moved. The valence-band top and the gap of 5.72 eV are HSE06's by our DFT code for the crystal's own cell, whose atoms were relaxed likewise, but on a k-mesh and with its symmetry kept. That widened the gap by 0.04 eV.", "The study in r²SCAN has these doubts. The closed shell at a charge of +1 came out unstable beside a stable open one, from whose structure it may not have been started. So a lower form or spin of it may have been missed, and its energy and levels aren't settled. The hybrid started only from what was supplied, and from that study's structures, so a level beside a charge of +1 isn't settled here either.", "At each structure's end our DFT code searched for a lower electronic state, with the net spin free. The atoms were held in that search, so it can miss a state that is lower only once they have moved. For the states that count it found none more than 0.03 eV lower.", "Last, this hybrid relaxed the defect straight from each supplied structure. At +6, +5 and +4 that gave the state that counts, whose gain on relaxing is from there. At +2 that gave no clearly lower state that is counted.", "With r²SCAN, VASP also relaxed the states that are stable or nearly so in a larger supercell, of 144 atoms whose images lie 12.4 Å apart, and corrected them likewise. That changed their energies by +0.39 eV at +6, +0.12 eV at +5, +0.06 eV at +4, +0.04 eV at +3, +0.05 eV at +2, +0.05 eV at +1, +0.01 eV at 0 and +0.01 eV at −1. HSE06 wasn't run in that cell, and its energies at those charges are given the same changes. Any other charge takes the change of the nearest one that was repeated.", "As the Fermi level rises through the gap, the defect's charge seems to go from +6 to +5, then +4, then +2, then 0, then −1. (+6/+5) lies 0.18 eV above the valence-band top and 5.55 eV below the conduction-band bottom. (+5/+4) lies 0.60 eV above the valence-band top and 5.12 eV below the conduction-band bottom. (+4/+2) lies 1.33 eV above the valence-band top and 4.39 eV below the conduction-band bottom. It takes more than one electron at once, but there the charge +3 lies 0.06 eV higher, so near that a negative U isn't shown. (+2/0) isn't settled, and came out 1.80 eV above the valence-band top and 3.93 eV below the conduction-band bottom.", "Counting from the valence-band top, the study from r²SCAN's energies, in HSE06's gap of 5.68 eV on r²SCAN's structure, has (+5/+4) at 0.48 eV; (+4/+2) at 1.09 eV; (+2/0) at 1.61 eV; (0/−1) at 2.12 eV. Not all of that study's levels are settled.", "At a charge of −1, it has 3 Hf at 1.99 to 2.07 Å, where O had 3 Hf at 2.04 to 2.14 Å. At a charge of 0, with one unpaired electron and 72% of the atoms' spin on one N, it has 3 Hf at 2.11 to 2.18 Å, where O had 3 Hf at 2.04 to 2.14 Å. At a charge of +2, with one unpaired electron and 68% of the atoms' spin on one N, it has 1 O at 1.39 Å and 2 Hf at 2.14 to 2.23 Å, where O had 3 Hf at 2.04 to 2.14 Å (of which 1 Hf is now 3.12 Å away), and lies 0.9 Å off the site. At a charge of +4, with one unpaired electron and 58% of the atoms' spin on one N, it has 2 O at 1.35 Å, where O had 3 Hf at 2.04 to 2.14 Å (of which 3 Hf are now 2.41 to 3.74 Å away), and lies 2.1 Å off the site. At a charge of +5, it has 2 O at 1.24 Å, where O had 3 Hf at 2.04 to 2.14 Å (of which 3 Hf are now 2.45 to 3.81 Å away), and lies 2.2 Å off the site.", "At a charge of +1 it can rearrange, but the best such structure that was found misses being stable by 0.02 eV where it comes nearest: it has 1 O at 1.50 Å and 3 Hf at 2.14 to 2.18 Å, where O had 3 Hf at 2.04 to 2.14 Å, and lies 0.5 Å off the site, and one O atom has moved 0.9 Å towards the defect's site.", "The defect's own relaxation in HSE06 gained 0.77 eV at +6, 0.74 eV at +5, 0.06 eV at +4, 0.01 eV at +3, 0.01 eV at +2, 0.01 eV at +1, 0.01 eV at 0 and 0.00 eV at −1.", "Of that relaxation, 0.37 eV is the correction for the cell's size, mostly for the ions' polarisation beyond it. The motion and its forces are only those within the cell. By the forces that set off that motion, the phonons' mean energy is 50 meV, and so the Huang–Rhys factor is 26. That makes the band 0.60 eV wide at half its height in the cold, and 0.70 eV at 300 K. The two states' parabolas cross 0.98 eV up, which is the classical barrier to capture without light. Any error in HSE06's gap passes into these energies. Stiff modes rule the phonons' mean energy, so the Huang–Rhys factor is a lower bound. This hybrid's light, as it's calculated here, wasn't checked against measurement.", "That near the valence-band top, and at so high a charge, (+6/+5) may not lie in the gap at all, given the error of the correction for the cell's size. At a charge of +6 the correction for the cell's size is 3.7 eV. It takes the charge as a point, and hasn't been tested here at so high a charge, so what rests on that state is less sure than usual. The study stops at a charge of +6, though the defect may have more electrons to lose. So a level may be missing where the Fermi level is low.", "In the study in r²SCAN, the last hole at a charge of +6 and +5 is bound hardly more deeply, if at all, than one that traps itself in the perfect crystal, which gains 0.40 eV with its self-interaction avoided. So it may belong or pass to the host, and those charges may not be stable. HSE06 often makes so wide a gap too narrow, by a few tenths of an eV or, in the widest, by over 2 eV, so levels may lie further from one edge or both than is given, and one just inside the true gap may be missed."], "on DD-RSH-CAM": ["Our DFT code then relaxed the perfect cell and 13 of the defect's structures in DD-RSH-CAM, on the same lattice. The perfect cell's atoms moved by up to 0.02 Å, which gained 0.04 eV, and the defect's structures were given the same moves beforehand. The valence-band top and the gap of 6.84 eV are DD-RSH-CAM's by our DFT code for the crystal's own cell, whose atoms were relaxed likewise, but on a k-mesh and with its symmetry kept. That widened the gap by 0.09 eV. DD-RSH-CAM's share of exact exchange falls from 100% at short range to 22% at long range, which is the inverse of the crystal's electronic permittivity, and is half way between at 0.3 Å. Where a band edge is made of d levels whose shell isn't full, DD-RSH-CAM's gap can be far too wide: by 1 to 3 eV in the monoxides from MnO to NiO (Liu et al., 2020, J. Phys.: Condens. Matter 32, 015502). In our tests it is 0.7 eV too wide in TiO₂, whose shell is empty, and in LiCoO₂, whose cobalt has no moment, it is 6.5 eV where HSE06 gives 4.2.", "The study in r²SCAN has these doubts. The closed shell at a charge of +1 came out unstable beside a stable open one, from whose structure it may not have been started. So a lower form or spin of it may have been missed, and its energy and levels aren't settled. The hybrid started only from what was supplied, and from that study's structures and what those became in the other hybrid, so a level beside a charge of +1 isn't settled here either.", "At each structure's end our DFT code searched for a lower electronic state, with the net spin free. The atoms were held in that search, so it can miss a state that is lower only once they have moved. For the states that count it found none more than 0.03 eV lower.", "At a charge of +3 the defect was also relaxed from the structure and spin that it has in HSE06, which gave no clearly lower state that it holds tightly. Last, this hybrid relaxed the defect straight from each supplied structure. At +6, +5 and +4 that gave the state that counts, whose gain on relaxing is from there. At +2 that gave no clearly lower state that is counted.", "With r²SCAN, VASP also relaxed the states that are stable or nearly so in a larger supercell, of 144 atoms whose images lie 12.4 Å apart, and corrected them likewise. That changed their energies by +0.39 eV at +6, +0.12 eV at +5, +0.06 eV at +4, +0.04 eV at +3, +0.05 eV at +2, +0.05 eV at +1, +0.01 eV at 0 and +0.01 eV at −1. DD-RSH-CAM wasn't run in that cell, and its energies at those charges are given the same changes. Any other charge takes the change of the nearest one that was repeated.", "As the Fermi level rises through the gap, the defect's charge seems to go from +6 to +5, then +4, then +2, then 0, then −1. (+6/+5) lies 1.00 eV above the valence-band top and 5.84 eV below the conduction-band bottom. (+5/+4) lies 1.23 eV above the valence-band top and 5.62 eV below the conduction-band bottom. (+4/+2) lies 2.09 eV above the valence-band top and 4.75 eV below the conduction-band bottom. It takes more than one electron at once (negative U), and there the charge +1 lies 0.12 eV higher. (0/−1) lies 2.98 eV above the valence-band top and 3.86 eV below the conduction-band bottom.", "Counting from the valence-band top, the study from r²SCAN's energies, in HSE06's gap of 5.7 eV, has (+5/+4) at 0.48 eV; (+4/+2) at 1.09 eV; (+2/0) at 1.61 eV; (0/−1) at 2.12 eV. Not all of that study's levels are settled.", "At a charge of −1, it has 3 Hf at 1.99 to 2.06 Å, where O had 3 Hf at 2.04 to 2.13 Å. At a charge of 0, with one unpaired electron and 74% of the atoms' spin on one N, it has 3 Hf at 2.11 to 2.18 Å, where O had 3 Hf at 2.04 to 2.13 Å. At a charge of +2, with one unpaired electron and 71% of the atoms' spin on one N, it has 1 O at 1.39 Å and 2 Hf at 2.14 to 2.24 Å, where O had 3 Hf at 2.04 to 2.13 Å (of which 1 Hf is now 3.12 Å away), and lies 0.9 Å off the site. At a charge of +4, with one unpaired electron and 60% of the atoms' spin on one N, it has 2 O at 1.33 Å, where O had 3 Hf at 2.04 to 2.13 Å (of which 3 Hf are now 2.41 to 3.76 Å away), and lies 2.1 Å off the site. At a charge of +5, it has 2 O at 1.23 Å, where O had 3 Hf at 2.04 to 2.13 Å (of which 3 Hf are now 2.47 to 3.82 Å away), and lies 2.2 Å off the site.", "At a charge of +1 it can rearrange, but the best such structure that was found misses being stable by 0.12 eV where it comes nearest: it has 1 O at 1.50 Å and 3 Hf at 2.15 to 2.18 Å, where O had 3 Hf at 2.04 to 2.13 Å, and lies 0.5 Å off the site, and one O atom has moved 0.9 Å towards the defect's site.", "The defect's own relaxation in DD-RSH-CAM gained 0.84 eV at +6, 0.78 eV at +5, 0.08 eV at +4, 0.07 eV at +3, 0.01 eV at +2, 0.01 eV at +1, 0.02 eV at 0 and 0.00 eV at −1.", "At a charge of 0 the defect can capture an electron from the conduction-band bottom, which frees 3.86 eV. The atoms then move, by 2.8 amu^½ Å in mass-weighted distance, and give 1.24 eV to phonons, so the emission peaks at 2.62 eV. Of that relaxation, 0.37 eV is the correction for the cell's size, mostly for the ions' polarisation beyond it. The motion and its forces are only those within the cell. By the forces that set off that motion, the phonons' mean energy is 51 meV, and so the Huang–Rhys factor is 24. That makes the band 0.60 eV wide at half its height in the cold, and 0.68 eV at 300 K. The two states' parabolas cross 1.4 eV up, which is the classical barrier to capture without light. Any error in DD-RSH-CAM's gap passes into these energies. Stiff modes rule the phonons' mean energy, so the Huang–Rhys factor is a lower bound. This hybrid's light, as it's calculated here, wasn't checked against measurement.", "At a charge of +6 the correction for the cell's size is 3.7 eV. It takes the charge as a point, and hasn't been tested here at so high a charge, so what rests on that state is less sure than usual. The study stops at a charge of +6, though the defect may have more electrons to lose. So a level may be missing where the Fermi level is low.", "The charge +5 is stable by only 0.11 eV, which is within this method's error, so it may not be stable at all. In the study in r²SCAN, the last hole at a charge of +6 and +5 is bound hardly more deeply, if at all, than one that traps itself in the perfect crystal, which gains 0.40 eV with its self-interaction avoided. So it may belong or pass to the host, and those charges may not be stable."]}, "run_times": ["HSE06 single point, with a search for lower states, in our DFT code, 2 runs (72 atoms): 14 to 23 s each on one H200.", "HSE06 relaxation, with a search for lower states, in our DFT code, 2 runs (72 atoms): 16 to 24 s each on one H100.", "HSE06 band edges of the host in our DFT code (12 atoms): 18 s on 16 vCPUs (AMD EPYC).", "HSE06 relaxation of the host's own cell in our DFT code (12 atoms): 77 s on 8 vCPUs (AMD EPYC).", "HSE06 band edges of the host in our DFT code (12 atoms): 34 s on 8 vCPUs (AMD EPYC).", "HSE06 relaxation, with a search for lower states, in our DFT code, 7 runs (72 atoms): 22 to 42 s each on one H200.", "HSE06 relaxation, with a search for lower states, in our DFT code, 5 runs (72 atoms): 651 to 2,393 s each on 8 vCPUs (AMD EPYC, Intel Xeon).", "DD-RSH-CAM single point, with a search for lower states, in our DFT code (72 atoms): 29 s on one H100.", "DD-RSH-CAM relaxation, with a search for lower states, in our DFT code, 9 runs (72 atoms): 28 to 78 s each on one H200.", "DD-RSH-CAM band edges of the host in our DFT code (12 atoms): 44 s on 16 vCPUs (AMD EPYC).", "DD-RSH-CAM relaxation of the host's own cell in our DFT code (12 atoms): 110 s on 8 vCPUs (AMD EPYC).", "DD-RSH-CAM band edges of the host in our DFT code (12 atoms): 155 s on 8 vCPUs (Intel Xeon).", "DD-RSH-CAM relaxation, with a search for lower states, in our DFT code, 5 runs (72 atoms): 1,205 to 6,606 s each on 8 vCPUs (AMD EPYC, Intel Xeon).", "DD-RSH-CAM relaxation, with a search for lower states, in our DFT code (72 atoms): 42 s on one H100.", "DD-RSH-CAM single point, with a search for lower states, in our DFT code (72 atoms): 13 s on one H200.", "HSE06 single point of a reference in our DFT code, 2 runs (2 atoms): 6 to 10 s each on 8 vCPUs (AMD EPYC).", "r²SCAN single point, with a search for lower states, in our DFT code, 6 runs (72 atoms): 40 to 101 s each on 8 vCPUs (AMD EPYC, Intel Xeon).", "r²SCAN single point of a reference in our DFT code, 2 runs (2 atoms): 3 to 9 s each on 8 vCPUs (AMD EPYC).", "G₀W₀ of the host in our DFT code (12 atoms): 7 s on 32 vCPUs (AMD EPYC).", "G₀W₀ of a doped supercell in our DFT code, 3 runs (72 atoms): 83 to 121 s each on 16 vCPUs (AMD EPYC)."]}